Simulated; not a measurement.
{"material": "TiCu₂Al on c-BN(110)", "family": "contacts to nitride semiconductors", "design": {"semiconductor": "c-BN", "face": "(110)", "contact": "TiCu2Al"}, "name": "TiCu₂Al on c-BN(110)", "semiconductor": "c-BN", "semiconductor_face": "(110)", "contact": "TiCu2Al", "contact_structure": "relaxed from COD 1541231", "contact_space_group": "Fm-3m", "spin": "none, so any magnetic order is left out", "terminating_element": null, "segregated_element": null, "method": "Periodic cells of alternating semiconductor and contact, each with two interfaces and its own orientation of the contact, which takes the strain. The learned potential PET-MAD chose each cell's endings and arrangement. Our DFT code then relaxed all but the semiconductor's middle in r²SCAN (PAW, 480 eV). A barrier joins r²SCAN's Fermi level to the bulk's HSE06 band edges through the electrostatic potential in that middle, with spin–orbit coupling in the valence edge. It and the interface energy are means of the cell's two interfaces. The interface energy is against the bulk semiconductor and the strained contact, whose strain energy is the learned potential's, at the chemical potentials given, which are in the middle of any range that is left free, and against the pure element for any added atoms. That with no reservoir has each cell at the potentials that favour it least, of those that the two crystals allow. A relaxation has settled once its forces are under 0.12 eV/Å and the next step promises under 0.03 eV, or once they are under 0.35 eV/Å and two steps have gained under 0.03 eV.", "check_against_measurements": {"summary": "This method failed its comparison with measurements on such contacts. Against published electron barriers of 13 contacts on GaN and AlN, it was 1.16 eV off (root mean square), though studies of n-type and p-type layers differ by more than that among themselves. Within one study, the difference between two contacts was 1.00 eV off, which is worse than the 0.42 eV of predicting none. AlGaN₂, BN, most compounds and interface energies are unchecked. That comparison came before the search was made to favour stoichiometric faces, and a rerun of most of its cases was still worse than predicting none. The calculated gaps of GaN and AlN are 3.15 and 5.61 eV, against a measured 3.43 (Liu et al., MRS Proceedings) and 6.02 (Physical Review B 82, 075208, 2010). So these values are this method's, and aren't known to be a real contact's.", "properties": {}}, "notes": ["every interface is clean and at 0 K; the search lets the outer 3 to 4 Å of each crystal mix, which for a reactive metal can take up most or all of the contact, as that may be only 11 Å thick", "the search is short and can miss the lowest arrangement, and the barriers have no image lowering or band bending", "the k-mesh is shifted to leave out the zone's centre, so states at a band's very edge aren't sampled; a negative barrier means that the Fermi level lies in the band, and its size is rough", "VASP supplied the band edges' small steps from the k-mesh to the true extrema, and the spin–orbit shift", "in choosing the cells, any more or less N than a stoichiometric face has was priced at whichever end of the semiconductor's range of chemical potentials favours it least"], "electron_barrier_eV": 2.77, "hole_barrier_eV": 3.01, "hse06_band_gap_eV": 5.78, "interface_energy_J_per_m2": 3.25, "interface_energy_with_no_reservoir_J_per_m2": 3.44, "values_are": "means over the cells", "cells_without_a_result": 0, "barrier_standard_error_eV": 0.16, "barrier_standard_error_is": "from the 0.27 eV by which such a contact's cells usually scatter", "chemical_potentials_against_the_elements_eV": {"B": -1.32, "N": -1.32, "Ti": -0.46, "Cu": -0.23, "Al": -0.46}, "cells": [{"contact_face": "(100)", "contact_strains_percent": [4.6, -1.3], "area_angstrom2": 55.4, "formula": "Al15B90Cu24N90Ti15", "electron_barrier_eV": 2.89, "hole_barrier_eV": 2.89, "interface_energy_J_per_m2": 3.22, "k_mesh": [6, 2, 1], "largest_force_eV_per_angstrom": 0.174, "relaxation_settled": true, "thickest_mixed_layer_angstrom": 0.0, "contact_atoms": 54, "contact_atoms_over_3.6_angstrom_from_the_semiconductors": 34, "structure_from_the_learned_potential": {"lattice_angstrom": [[2.555, 3.613, 0.0], [-10.22, 7.227, 0.0], [-1.71, 1.21, 33.157]], "species": ["Ti", "Al", "Al", "Al", "Ti", "Ti", "Cu", "Cu", "Cu", "Cu", "Cu", "Cu", "Al", "Ti", "Ti", "Al", "Al", "Ti", "N", "N", "N", "B", "B", "N", "N", "B", "N", "B", "B", "B", "N", "B", "N", "B", "B", "N", "B", "N", "N", "B", "N", "B", "B", "N", "B", "N", "N", "N", "B", "N", "B", "B", "N", "B", "B", "N", "N", "B", "B", "B", "N", "N", "N", "N", "B", "B", "N", "N", "N", "N", "N", "N", "B", "B", "B", "B", "B", "B", "N", "N", "N", "N", "N", "N", "B", "B", "B", "B", "B", "B", "N", "N", "N", "N", "N", "N", "B", "B", "B", "B", "B", "B", "N", "N", "N", "N", "N", "N", "B", "B", "B", "B", "B", "B", "N", "N", "N", "N", "N", "N", "B", "B", "B", "B", "B", "B", "N", "N", "N", "N", "N", "N", "B", "B", "B", "B", "B", "B", "N", "B", "B", "N", "B", "N", "N", "B", "N", "N", "B", "B", "N", "B", "N", "B", "N", "N", "B", "B", "B", "N", "B", "N", "B", "B", "B", "N", "N", "B", "N", "N", "B", "N", "B", "N", "N", "N", "B", "B", "N", "B", "N", "B", "B", "B", "N", "N", "B", "B", "B", "B", "N", "N", "N", "B", "N", "B", "N", "N", "Ti", "Al", "Al", "Ti", "Ti", "Al", "Cu", "Cu", "Cu", "Cu", "Cu", "Cu", "Ti", "Ti", "Al", "Al", "Al", "Ti", "Cu", "Cu", "Cu", "Cu", "Cu", "Cu", "Ti", "Ti", "Ti", "Al", "Al", "Al", "Cu", "Cu", "Cu", "Cu", "Cu", "Cu"], "cartesian_positions_angstrom": [[-1.163, 3.428, -13.097], [-1.603, 6.448, -13.073], [1.783, 3.897, -13.068], [-5.038, 8.734, -12.955], [-4.642, 5.883, -12.929], [-7.907, 8.222, -12.902], [0.08, 5.259, -11.784], [0.401, 2.051, -11.673], [-2.845, 4.66, -11.632], [-3.134, 7.586, -11.488], [-9.164, 6.543, -11.471], [-6.545, 6.727, -11.329], [-1.219, 3.386, -10.209], [1.503, 4.043, -10.202], [-5.089, 8.334, -10.045], [-4.388, 5.696, -10.012], [-8.072, 8.679, -10.007], [-1.355, 6.306, -9.992], [-3.907, 4.471, -8.369], [-1.285, 4.582, -8.337], [-8.893, 8.032, -8.313], [-2.553, 3.681, -8.307], [0.021, 3.724, -8.288], [-6.386, 8.075, -8.264], [-1.231, 0.872, -8.252], [-10.209, 7.225, -8.226], [-3.882, 8.122, -8.228], [-5.182, 3.676, -8.202], [-5.101, 7.236, -8.156], [-7.642, 7.334, -8.031], [0.011, 2.708, -7.073], [-1.258, 1.828, -7.044], [-2.546, 2.719, -7.051], [-1.273, 5.442, -7.045], [1.273, 1.809, -7.024], [-2.582, 6.296, -7.028], [-3.847, 5.391, -7.017], [-7.663, 9.893, -7.023], [-7.668, 6.285, -6.998], [-6.392, 9.024, -6.996], [-5.115, 6.273, -6.994], [-6.397, 5.402, -6.99], [0.005, 3.62, -5.754], [-1.274, 0.903, -5.756], [-2.548, 3.611, -5.755], [-1.273, 4.52, -5.765], [-3.839, 4.491, -5.754], [-8.947, 8.122, -5.749], [-0.005, -0.001, -5.736], [-6.389, 8.113, -5.739], [-2.562, 7.207, -5.729], [-5.104, 7.214, -5.714], [-6.387, 4.5, -5.727], [-7.67, 7.232, -5.693], [-1.279, 1.806, -4.472], [-0.001, 2.708, -4.484], [-2.556, 2.708, -4.481], [-1.276, 5.42, -4.472], [-3.832, 5.41, -4.464], [1.267, 1.808, -4.462], [-7.671, 9.928, -4.475], [-5.114, 6.312, -4.466], [-2.559, 6.312, -4.47], [-7.66, 6.307, -4.464], [-6.39, 9.027, -4.46], [-6.379, 5.403, -4.454], [-6.387, 8.13, -3.194], [-3.832, 4.517, -3.194], [-6.387, 4.517, -3.194], [-1.278, 4.517, -3.194], [-8.942, 8.13, -3.194], [-1.278, 0.903, -3.194], [-7.665, 7.227, -3.194], [-5.11, 3.613, -3.194], [-5.11, 7.227, -3.194], [-2.555, 3.613, -3.194], [-10.22, 7.227, -3.194], [0.0, 3.613, -3.194], [-7.665, 6.323, -1.916], [-2.555, 6.323, -1.916], [-5.11, 6.323, -1.916], [-2.555, 2.71, -1.916], [-7.665, 9.936, -1.916], [0.0, 2.71, -1.916], [-6.387, 9.033, -1.916], [-3.832, 5.42, -1.916], [-6.387, 5.42, -1.916], [-1.278, 5.42, -1.916], [1.278, 1.807, -1.916], [-1.278, 1.807, -1.916], [-6.387, 8.13, -0.639], [-3.832, 4.517, -0.639], [-6.387, 4.517, -0.639], [-1.278, 4.517, -0.639], [-8.942, 8.13, -0.639], [-1.278, 0.903, -0.639], [-7.665, 7.227, -0.639], [-5.11, 3.613, -0.639], [-5.11, 7.227, -0.639], [-2.555, 3.613, -0.639], [0.0, 0.0, -0.639], [0.0, 3.613, -0.639], [-7.665, 6.323, 0.639], [-2.555, 6.323, 0.639], [-5.11, 6.323, 0.639], [-2.555, 2.71, 0.639], [-7.665, 9.936, 0.639], [0.0, 2.71, 0.639], [-6.387, 9.033, 0.639], [-3.832, 5.42, 0.639], [-6.387, 5.42, 0.639], [-1.278, 5.42, 0.639], [-8.942, 9.033, 0.639], [-1.278, 1.807, 0.639], [-6.387, 8.13, 1.916], [-3.832, 4.517, 1.916], [-6.387, 4.517, 1.916], [-1.278, 4.517, 1.916], [-8.942, 8.13, 1.916], [-1.278, 0.903, 1.916], [-7.665, 7.227, 1.916], [-5.11, 3.613, 1.916], [-5.11, 7.227, 1.916], [-2.555, 3.613, 1.916], [-10.22, 7.227, 1.916], [0.0, 3.613, 1.916], [-7.665, 6.323, 3.194], [-2.555, 6.323, 3.194], [-5.11, 6.323, 3.194], [-2.555, 2.71, 3.194], [-7.665, 9.936, 3.194], [0.0, 2.71, 3.194], [-6.387, 9.033, 3.194], [-3.832, 5.42, 3.194], [-6.387, 5.42, 3.194], [-1.278, 5.42, 3.194], [1.278, 1.807, 3.194], [-1.278, 1.807, 3.194], [-1.282, 4.509, 4.466], [-2.559, 3.613, 4.456], [-0.005, 3.606, 4.457], [-6.387, 4.517, 4.478], [-5.113, 3.617, 4.463], [-1.284, 0.891, 4.466], [-8.945, 8.125, 4.476], [0.001, -0.004, 4.464], [-3.836, 4.514, 4.474], [-6.389, 8.126, 4.474], [-7.666, 7.223, 4.475], [-5.11, 7.227, 4.477], [-0.009, 2.694, 5.729], [-1.287, 5.422, 5.72], [-2.565, 2.703, 5.73], [-1.285, 1.794, 5.726], [-2.566, 6.321, 5.741], [-7.668, 9.92, 5.74], [-3.843, 5.422, 5.741], [-8.945, 9.022, 5.744], [-6.39, 5.418, 5.753], [-7.663, 6.317, 5.759], [-6.383, 9.026, 5.753], [-5.114, 6.32, 5.764], [-2.566, 3.624, 6.958], [-0.009, 3.599, 6.98], [-0.015, -0.01, 6.995], [-1.288, 4.512, 6.999], [-1.294, 0.888, 6.998], [-5.125, 3.619, 7.004], [-6.391, 4.527, 7.037], [-3.846, 4.515, 7.029], [-5.111, 7.238, 7.035], [-8.953, 8.111, 7.033], [-7.66, 7.232, 7.031], [-6.385, 8.142, 7.052], [-2.564, 2.68, 8.275], [-0.019, 2.66, 8.267], [-1.298, 1.787, 8.26], [-1.287, 5.417, 8.263], [-2.558, 6.289, 8.296], [-8.962, 9.015, 8.283], [-7.696, 9.92, 8.306], [-3.84, 5.423, 8.308], [-6.395, 9.058, 8.321], [-6.384, 5.439, 8.33], [-7.668, 6.338, 8.333], [-5.109, 6.317, 8.357], [-2.541, 3.719, 9.316], [-0.005, 3.623, 9.436], [-0.077, 0.085, 9.48], [-5.113, 3.607, 9.515], [1.21, 4.52, 9.505], [-6.352, 4.486, 9.534], [-1.289, 4.47, 9.535], [-5.098, 7.34, 9.57], [-3.794, 4.413, 9.591], [-7.669, 7.308, 9.588], [-6.398, 8.21, 9.619], [-9.018, 8.112, 9.644], [-6.465, 9.926, 11.257], [-2.957, 5.09, 11.27], [0.713, 2.085, 11.279], [0.003, 4.705, 11.33], [-3.609, 7.665, 11.481], [-6.329, 7.004, 11.484], [-1.45, 3.101, 12.604], [-4.05, 2.936, 12.75], [1.973, 3.97, 12.753], [-7.961, 8.278, 12.899], [-4.699, 5.676, 12.95], [-5.033, 8.882, 13.059], [-2.79, 4.615, 14.176], [0.462, 2.269, 14.184], [0.065, 5.11, 14.234], [-3.317, 7.534, 14.345], [-6.722, 10.067, 14.339], [-6.277, 7.053, 14.365], [1.826, 4.035, 15.712], [-4.993, 8.861, 15.77], [-1.529, 6.452, 15.713], [-1.251, 3.311, 15.772], [-8.057, 8.252, 15.758], [-4.582, 5.728, 15.765], [-6.742, 10.011, 17.238], [-3.318, 7.593, 17.208], [0.073, 5.123, 17.196], [0.525, 2.208, 17.215], [-6.299, 7.042, 17.223], [-2.865, 4.612, 17.203], [-8.052, 8.18, 18.659], [-4.647, 5.842, 18.667], [-1.203, 3.279, 18.662], [1.864, 4.046, 18.73], [-4.996, 8.862, 18.709], [-1.566, 6.435, 18.655]]}, "structure_relaxed_in_r2scan": {"lattice_angstrom": [[2.555, 3.613, 0.0], [-10.22, 7.227, 0.0], [-1.713, 1.209, 33.181]], "species": ["Ti", "Al", "Al", "Al", "Ti", "Ti", "Cu", "Cu", "Cu", "Cu", "Cu", "Cu", "Al", "Ti", "Ti", "Al", "Al", "Ti", "N", "N", "N", "B", "B", "N", "N", "B", "N", "B", "B", "B", "N", "B", "N", "B", "B", "N", "B", "N", "N", "B", "N", "B", "B", "N", "B", "N", "N", "N", "B", "N", "B", "B", "N", "B", "B", "N", "N", "B", "B", "B", "N", "N", "N", "N", "B", "B", "N", "N", "N", "N", "N", "N", "B", "B", "B", "B", "B", "B", "N", "N", "N", "N", "N", "N", "B", "B", "B", "B", "B", "B", "N", "N", "N", "N", "N", "N", "B", "B", "B", "B", "B", "B", "N", "N", "N", "N", "N", "N", "B", "B", "B", "B", "B", "B", "N", "N", "N", "N", "N", "N", "B", "B", "B", "B", "B", "B", "N", "N", "N", "N", "N", "N", "B", "B", "B", "B", "B", "B", "N", "B", "B", "N", "B", "N", "N", "B", "N", "N", "B", "B", "N", "B", "N", "B", "N", "N", "B", "B", "B", "N", "B", "N", "B", "B", "B", "N", "N", "B", "N", "N", "B", "N", "B", "N", "N", "N", "B", "B", "N", "B", "N", "B", "B", "B", "N", "N", "B", "B", "B", "B", "N", "N", "N", "B", "N", "B", "N", "N", "Ti", "Al", "Al", "Ti", "Ti", "Al", "Cu", "Cu", "Cu", "Cu", "Cu", "Cu", "Ti", "Ti", "Al", "Al", "Al", "Ti", "Cu", "Cu", "Cu", "Cu", "Cu", "Cu", "Ti", "Ti", "Ti", "Al", "Al", "Al", "Cu", "Cu", "Cu", "Cu", "Cu", "Cu"], "cartesian_positions_angstrom": [[-1.19, 3.42, -13.084], [-1.665, 6.412, -13.09], [1.714, 3.856, -13.095], [-5.086, 8.712, -12.966], [-4.713, 5.85, -12.89], [-7.943, 8.196, -12.929], [0.047, 5.276, -11.792], [0.326, 1.96, -11.682], [-2.9, 4.63, -11.625], [-3.186, 7.546, -11.5], [-9.211, 6.5, -11.515], [-6.621, 6.691, -11.291], [-1.239, 3.331, -10.192], [1.412, 3.964, -10.229], [-5.152, 8.312, -10.046], [-4.468, 5.684, -9.934], [-8.141, 8.584, -10.053], [-1.369, 6.323, -9.941], [-3.903, 4.47, -8.37], [-1.302, 4.62, -8.315], [-8.88, 8.029, -8.312], [-2.542, 3.702, -8.304], [0.0, 3.749, -8.324], [-6.368, 8.07, -8.238], [-1.236, 0.879, -8.282], [-10.208, 7.243, -8.249], [-3.886, 8.125, -8.217], [-5.199, 3.689, -8.216], [-5.093, 7.221, -8.179], [-7.624, 7.322, -8.059], [0.001, 2.72, -7.091], [-1.263, 1.831, -7.079], [-2.549, 2.733, -7.052], [-1.283, 5.454, -7.044], [1.274, 1.819, -7.061], [-2.586, 6.313, -7.02], [-3.844, 5.397, -7.017], [-7.656, 9.907, -7.036], [-7.662, 6.296, -6.994], [-6.382, 9.026, -7.016], [-5.112, 6.27, -6.989], [-6.397, 5.404, -7.002], [0.005, 3.625, -5.778], [-1.275, 0.912, -5.762], [-2.544, 3.613, -5.761], [-1.273, 4.526, -5.754], [-3.836, 4.498, -5.752], [-8.948, 8.133, -5.755], [-0.008, 0.005, -5.754], [-6.385, 8.12, -5.727], [-2.567, 7.216, -5.731], [-5.107, 7.211, -5.722], [-6.394, 4.503, -5.716], [-7.67, 7.238, -5.711], [-1.274, 1.81, -4.482], [0.002, 2.715, -4.484], [-2.55, 2.711, -4.473], [-1.27, 5.419, -4.476], [-3.829, 5.411, -4.47], [1.273, 1.814, -4.477], [-7.663, 9.937, -4.473], [-5.109, 6.314, -4.458], [-2.555, 6.316, -4.464], [-7.666, 6.324, -4.46], [-6.388, 9.033, -4.465], [-6.387, 5.414, -4.461], [-6.387, 8.13, -3.194], [-3.832, 4.517, -3.194], [-6.387, 4.517, -3.194], [-1.278, 4.517, -3.194], [-8.942, 8.13, -3.194], [-1.278, 0.903, -3.194], [-7.665, 7.227, -3.194], [-5.11, 3.613, -3.194], [-5.11, 7.227, -3.194], [-2.555, 3.613, -3.194], [-10.22, 7.227, -3.194], [0.0, 3.613, -3.194], [-7.665, 6.323, -1.916], [-2.555, 6.323, -1.916], [-5.11, 6.323, -1.916], [-2.555, 2.71, -1.916], [-7.665, 9.936, -1.916], [0.0, 2.71, -1.916], [-6.387, 9.033, -1.916], [-3.832, 5.42, -1.916], [-6.387, 5.42, -1.916], [-1.278, 5.42, -1.916], [1.278, 1.807, -1.916], [-1.278, 1.807, -1.916], [-6.387, 8.13, -0.639], [-3.832, 4.517, -0.639], [-6.387, 4.517, -0.639], [-1.278, 4.517, -0.639], [-8.942, 8.13, -0.639], [-1.278, 0.903, -0.639], [-7.665, 7.227, -0.639], [-5.11, 3.613, -0.639], [-5.11, 7.227, -0.639], [-2.555, 3.613, -0.639], [0.0, 0.0, -0.639], [0.0, 3.613, -0.639], [-7.665, 6.323, 0.639], [-2.555, 6.323, 0.639], [-5.11, 6.323, 0.639], [-2.555, 2.71, 0.639], [-7.665, 9.936, 0.639], [0.0, 2.71, 0.639], [-6.387, 9.033, 0.639], [-3.832, 5.42, 0.639], [-6.387, 5.42, 0.639], [-1.278, 5.42, 0.639], [-8.942, 9.033, 0.639], [-1.278, 1.807, 0.639], [-6.387, 8.13, 1.916], [-3.832, 4.517, 1.916], [-6.387, 4.517, 1.916], [-1.278, 4.517, 1.916], [-8.942, 8.13, 1.916], [-1.278, 0.903, 1.916], [-7.665, 7.227, 1.916], [-5.11, 3.613, 1.916], [-5.11, 7.227, 1.916], [-2.555, 3.613, 1.916], [-10.22, 7.227, 1.916], [0.0, 3.613, 1.916], [-7.665, 6.323, 3.194], [-2.555, 6.323, 3.194], [-5.11, 6.323, 3.194], [-2.555, 2.71, 3.194], [-7.665, 9.936, 3.194], [0.0, 2.71, 3.194], [-6.387, 9.033, 3.194], [-3.832, 5.42, 3.194], [-6.387, 5.42, 3.194], [-1.278, 5.42, 3.194], [1.278, 1.807, 3.194], [-1.278, 1.807, 3.194], [-1.276, 4.52, 4.464], [-2.554, 3.618, 4.462], [0.001, 3.612, 4.461], [-6.387, 4.522, 4.477], [-5.113, 3.618, 4.473], [-1.276, 0.9, 4.46], [-8.941, 8.127, 4.47], [0.004, -0.004, 4.466], [-3.832, 4.518, 4.471], [-6.385, 8.132, 4.474], [-7.66, 7.226, 4.474], [-5.109, 7.23, 4.478], [0.001, 2.702, 5.73], [-1.278, 5.423, 5.737], [-2.556, 2.712, 5.732], [-1.278, 1.801, 5.729], [-2.553, 6.327, 5.751], [-7.665, 9.931, 5.742], [-3.837, 5.431, 5.751], [-8.939, 9.025, 5.743], [-6.385, 5.426, 5.766], [-7.659, 6.328, 5.753], [-6.379, 9.035, 5.755], [-5.108, 6.331, 5.764], [-2.56, 3.626, 6.985], [-0.003, 3.602, 6.992], [-0.014, -0.006, 7.006], [-1.28, 4.513, 7.001], [-1.288, 0.892, 6.988], [-5.116, 3.624, 7.03], [-6.383, 4.532, 7.049], [-3.836, 4.525, 7.03], [-5.105, 7.246, 7.054], [-8.947, 8.116, 7.029], [-7.653, 7.233, 7.037], [-6.384, 8.148, 7.038], [-2.549, 2.69, 8.272], [-0.002, 2.663, 8.261], [-1.286, 1.795, 8.274], [-1.271, 5.421, 8.291], [-2.545, 6.304, 8.312], [-8.957, 9.016, 8.293], [-7.7, 9.931, 8.296], [-3.83, 5.437, 8.337], [-6.392, 9.079, 8.323], [-6.37, 5.455, 8.361], [-7.657, 6.357, 8.331], [-5.101, 6.341, 8.366], [-2.51, 3.716, 9.337], [0.017, 3.613, 9.452], [-0.09, 0.082, 9.489], [-5.094, 3.638, 9.524], [1.224, 4.519, 9.491], [-6.345, 4.498, 9.562], [-1.253, 4.465, 9.508], [-5.109, 7.367, 9.602], [-3.768, 4.423, 9.589], [-7.654, 7.323, 9.583], [-6.412, 8.24, 9.592], [-9.016, 8.089, 9.646], [-6.48, 9.939, 11.222], [-3.033, 4.961, 11.338], [0.619, 2.072, 11.209], [-0.049, 4.702, 11.32], [-3.702, 7.582, 11.506], [-6.351, 6.955, 11.47], [-1.531, 3.088, 12.568], [-4.111, 2.886, 12.802], [1.914, 3.922, 12.768], [-8.031, 8.237, 12.902], [-4.78, 5.587, 12.955], [-5.062, 8.906, 13.068], [-2.846, 4.587, 14.236], [0.378, 2.229, 14.155], [0.016, 5.088, 14.245], [-3.393, 7.493, 14.37], [-6.794, 10.024, 14.368], [-6.3, 7.045, 14.356], [1.769, 4.008, 15.74], [-5.029, 8.877, 15.783], [-1.58, 6.453, 15.726], [-1.29, 3.284, 15.796], [-8.124, 8.215, 15.749], [-4.657, 5.69, 15.764], [-6.791, 9.98, 17.27], [-3.379, 7.571, 17.217], [0.011, 5.117, 17.203], [0.485, 2.192, 17.229], [-6.339, 7.027, 17.238], [-2.915, 4.612, 17.226], [-8.096, 8.137, 18.671], [-4.715, 5.818, 18.712], [-1.268, 3.239, 18.696], [1.817, 4.045, 18.733], [-5.044, 8.841, 18.731], [-1.607, 6.45, 18.673]]}}, {"contact_face": "(110)", "contact_strains_percent": [4.6, 4.6], "area_angstrom2": 27.7, "formula": "Al7B48Cu14N48Ti7", "electron_barrier_eV": 2.82, "hole_barrier_eV": 2.97, "interface_energy_J_per_m2": 3.07, "k_mesh": [6, 4, 1], "largest_force_eV_per_angstrom": 0.161, "relaxation_settled": true, "thickest_mixed_layer_angstrom": 0.0, "contact_atoms": 28, "contact_atoms_over_3.6_angstrom_from_the_semiconductors": 20, "structure_from_the_learned_potential": {"lattice_angstrom": [[2.555, 3.613, 0.0], [-5.11, 3.613, 0.0], [1.277, -1.82, 34.865]], "species": ["Ti", "Cu", "Cu", "Al", "Al", "Cu", "Cu", "Ti", "N", "N", "N", "B", "B", "B", "N", "B", "B", "N", "N", "B", "N", "N", "N", "B", "B", "B", "B", "B", "N", "B", "N", "N", "N", "N", "B", "B", "N", "B", "N", "N", "N", "B", "B", "B", "N", "N", "N", "B", "B", "B", "N", "N", "N", "B", "B", "B", "N", "N", "N", "B", "B", "B", "N", "N", "N", "B", "B", "B", "N", "N", "N", "B", "B", "B", "B", "B", "N", "N", "N", "B", "N", "N", "N", "B", "B", "B", "B", "B", "B", "N", "N", "N", "B", "N", "N", "B", "B", "N", "B", "B", "B", "N", "N", "N", "Ti", "Cu", "Cu", "Al", "Al", "Cu", "Cu", "Ti", "Ti", "Al", "Cu", "Cu", "Ti", "Al", "Cu", "Cu", "Ti", "Al", "Cu", "Cu"], "cartesian_positions_angstrom": [[-3.78, 4.575, -13.431], [-1.198, 5.468, -13.356], [1.249, 3.677, -13.352], [-1.272, 2.77, -13.286], [-2.506, 6.41, -11.453], [0.098, 1.731, -11.41], [-2.656, 3.808, -11.328], [-0.006, 4.543, -11.217], [-2.555, 2.634, -9.6], [0.021, 2.725, -9.568], [-2.562, 6.27, -9.526], [-1.248, 1.874, -9.509], [-1.288, 5.428, -9.493], [1.27, 1.918, -9.404], [-3.842, 4.481, -8.324], [-2.556, 3.579, -8.314], [-0.006, -0.005, -8.291], [-1.265, 0.894, -8.293], [-1.284, 4.472, -8.288], [0.008, 3.627, -8.272], [-2.566, 2.689, -7.03], [-2.56, 6.308, -7.019], [0.004, 2.704, -7.019], [-1.287, 5.402, -7.0], [-1.276, 1.804, -7.0], [-3.834, 5.415, -6.99], [-2.559, 3.601, -5.741], [-0.004, -0.01, -5.736], [-3.837, 4.504, -5.742], [0.001, 3.61, -5.732], [-1.278, 0.897, -5.739], [-1.283, 4.502, -5.739], [-2.558, 2.702, -4.47], [-2.556, 6.319, -4.468], [-1.276, 1.805, -4.461], [1.278, 1.806, -4.459], [0.0, 2.707, -4.468], [-1.28, 5.415, -4.461], [-1.278, 4.517, -3.194], [-3.832, 4.517, -3.194], [-1.278, 0.903, -3.194], [-2.555, 3.613, -3.194], [-5.11, 3.613, -3.194], [0.0, 3.613, -3.194], [-2.555, 2.71, -1.916], [-2.555, 6.323, -1.916], [0.0, 2.71, -1.916], [-1.278, 5.42, -1.916], [1.278, 1.807, -1.916], [-1.278, 1.807, -1.916], [-1.278, 4.517, -0.639], [-3.832, 4.517, -0.639], [-1.278, 0.903, -0.639], [-2.555, 3.613, -0.639], [0.0, 0.0, -0.639], [0.0, 3.613, -0.639], [-2.555, 2.71, 0.639], [-2.555, 6.323, 0.639], [0.0, 2.71, 0.639], [-1.278, 5.42, 0.639], [-3.832, 5.42, 0.639], [-1.278, 1.807, 0.639], [-1.278, 4.517, 1.916], [-3.832, 4.517, 1.916], [-1.278, 0.903, 1.916], [-2.555, 3.613, 1.916], [-5.11, 3.613, 1.916], [0.0, 3.613, 1.916], [-2.555, 2.71, 3.194], [-2.555, 6.323, 3.194], [0.0, 2.71, 3.194], [-1.278, 5.42, 3.194], [1.278, 1.807, 3.194], [-1.278, 1.807, 3.194], [-0.002, 3.613, 4.459], [-0.0, 0.002, 4.46], [-1.28, 0.901, 4.473], [-1.279, 4.514, 4.469], [-3.833, 4.516, 4.47], [-2.556, 3.614, 4.46], [-0.002, 2.706, 5.739], [-2.553, 6.326, 5.741], [-2.559, 2.709, 5.748], [1.281, 1.812, 5.731], [-1.28, 5.419, 5.734], [-1.28, 1.806, 5.739], [-0.005, 3.604, 7.004], [-2.555, 3.618, 6.998], [0.001, 0.005, 7.003], [-3.829, 4.518, 7.014], [-1.279, 4.51, 7.016], [-1.286, 0.894, 7.025], [1.284, 1.821, 8.272], [-0.006, 2.668, 8.287], [-2.547, 6.317, 8.288], [-1.284, 5.423, 8.292], [-1.281, 1.778, 8.317], [-2.564, 2.681, 8.326], [-2.568, 3.734, 9.407], [-0.014, 3.625, 9.494], [0.025, 0.068, 9.509], [-1.288, 4.469, 9.526], [-3.821, 4.539, 9.572], [1.275, 4.447, 9.6], [1.268, 2.733, 11.211], [-1.384, 2.001, 11.324], [-3.739, 3.523, 11.408], [-1.224, 4.591, 11.453], [0.007, 0.956, 13.281], [-2.577, 5.48, 13.346], [0.08, 3.653, 13.356], [-2.5, 2.761, 13.432], [1.304, 2.754, 15.411], [-1.25, 4.571, 15.367], [-1.183, 1.803, 15.407], [-3.874, 3.705, 15.398], [-2.526, 2.762, 17.429], [0.032, 0.951, 17.431], [-2.471, 5.436, 17.432], [-0.024, 3.702, 17.432], [1.305, 2.755, 19.447], [-1.25, 4.569, 19.495], [-1.184, 1.806, 19.457], [-3.87, 3.706, 19.466]]}, "structure_relaxed_in_r2scan": {"lattice_angstrom": [[2.555, 3.613, 0.0], [-5.11, 3.613, 0.0], [1.272, -1.82, 34.863]], "species": ["Ti", "Cu", "Cu", "Al", "Al", "Cu", "Cu", "Ti", "N", "N", "N", "B", "B", "B", "N", "B", "B", "N", "N", "B", "N", "N", "N", "B", "B", "B", "B", "B", "N", "B", "N", "N", "N", "N", "B", "B", "N", "B", "N", "N", "N", "B", "B", "B", "N", "N", "N", "B", "B", "B", "N", "N", "N", "B", "B", "B", "N", "N", "N", "B", "B", "B", "N", "N", "N", "B", "B", "B", "N", "N", "N", "B", "B", "B", "B", "B", "N", "N", "N", "B", "N", "N", "N", "B", "B", "B", "B", "B", "B", "N", "N", "N", "B", "N", "N", "B", "B", "N", "B", "B", "B", "N", "N", "N", "Ti", "Cu", "Cu", "Al", "Al", "Cu", "Cu", "Ti", "Ti", "Al", "Cu", "Cu", "Ti", "Al", "Cu", "Cu", "Ti", "Al", "Cu", "Cu"], "cartesian_positions_angstrom": [[-3.794, 4.616, -13.422], [-1.195, 5.503, -13.344], [1.25, 3.754, -13.329], [-1.271, 2.836, -13.287], [-2.508, 6.451, -11.443], [0.136, 1.774, -11.416], [-2.684, 3.851, -11.294], [0.001, 4.63, -11.206], [-2.563, 2.636, -9.607], [0.016, 2.754, -9.567], [-2.561, 6.291, -9.529], [-1.243, 1.889, -9.528], [-1.307, 5.444, -9.506], [1.27, 1.919, -9.464], [-3.839, 4.503, -8.326], [-2.56, 3.595, -8.327], [-0.004, 0.012, -8.314], [-1.262, 0.918, -8.296], [-1.288, 4.489, -8.294], [0.01, 3.644, -8.299], [-2.562, 2.706, -7.03], [-2.557, 6.326, -7.017], [0.008, 2.718, -7.018], [-1.286, 5.417, -7.022], [-1.272, 1.816, -7.021], [-3.83, 5.426, -7.017], [-2.556, 3.614, -5.751], [-0.003, 0.005, -5.746], [-3.832, 4.518, -5.748], [0.001, 3.618, -5.743], [-1.279, 0.912, -5.743], [-1.28, 4.518, -5.747], [-2.56, 2.712, -4.473], [-2.553, 6.326, -4.471], [-1.28, 1.811, -4.467], [1.279, 1.81, -4.467], [0.0, 2.711, -4.468], [-1.279, 5.418, -4.469], [-1.278, 4.517, -3.194], [-3.832, 4.517, -3.194], [-1.278, 0.903, -3.194], [-2.555, 3.613, -3.194], [-5.11, 3.613, -3.194], [0.0, 3.613, -3.194], [-2.555, 2.71, -1.916], [-2.555, 6.323, -1.916], [0.0, 2.71, -1.916], [-1.278, 5.42, -1.916], [1.278, 1.807, -1.916], [-1.278, 1.807, -1.916], [-1.278, 4.517, -0.639], [-3.832, 4.517, -0.639], [-1.278, 0.903, -0.639], [-2.555, 3.613, -0.639], [0.0, 0.0, -0.639], [0.0, 3.613, -0.639], [-2.555, 2.71, 0.639], [-2.555, 6.323, 0.639], [0.0, 2.71, 0.639], [-1.278, 5.42, 0.639], [-3.832, 5.42, 0.639], [-1.278, 1.807, 0.639], [-1.278, 4.517, 1.916], [-3.832, 4.517, 1.916], [-1.278, 0.903, 1.916], [-2.555, 3.613, 1.916], [-5.11, 3.613, 1.916], [0.0, 3.613, 1.916], [-2.555, 2.71, 3.194], [-2.555, 6.323, 3.194], [0.0, 2.71, 3.194], [-1.278, 5.42, 3.194], [1.278, 1.807, 3.194], [-1.278, 1.807, 3.194], [-0.001, 3.613, 4.468], [0.001, -0.001, 4.47], [-1.278, 0.901, 4.47], [-1.279, 4.516, 4.468], [-3.832, 4.517, 4.468], [-2.556, 3.613, 4.47], [-0.002, 2.711, 5.744], [-2.554, 6.324, 5.745], [-2.552, 2.705, 5.749], [1.278, 1.809, 5.744], [-1.278, 5.419, 5.746], [-1.275, 1.803, 5.749], [-0.007, 3.607, 7.02], [-2.552, 3.617, 7.015], [0.006, 0.007, 7.02], [-3.824, 4.521, 7.02], [-1.277, 4.516, 7.019], [-1.284, 0.897, 7.03], [1.287, 1.838, 8.297], [-0.012, 2.682, 8.294], [-2.539, 6.337, 8.296], [-1.281, 5.433, 8.312], [-1.283, 1.788, 8.325], [-2.561, 2.697, 8.326], [-2.563, 3.727, 9.463], [-0.03, 3.639, 9.505], [0.035, 0.084, 9.527], [-1.284, 4.485, 9.528], [-3.816, 4.562, 9.567], [1.27, 4.443, 9.607], [1.278, 2.82, 11.203], [-1.407, 2.043, 11.293], [-3.697, 3.578, 11.415], [-1.231, 4.64, 11.443], [0.005, 1.024, 13.286], [-2.584, 5.556, 13.327], [0.083, 3.69, 13.344], [-2.518, 2.803, 13.421], [1.296, 2.807, 15.413], [-1.262, 4.621, 15.364], [-1.178, 1.868, 15.402], [-3.893, 3.746, 15.385], [-2.541, 2.804, 17.431], [0.021, 0.992, 17.431], [-2.479, 5.478, 17.431], [-0.054, 3.732, 17.431], [1.294, 2.804, 19.449], [-1.264, 4.617, 19.498], [-1.18, 1.865, 19.46], [-3.894, 3.742, 19.477]]}}, {"contact_face": "(111)", "contact_strains_percent": [5.7, -6.1], "area_angstrom2": 46.2, "formula": "Al13B75Cu24N75Ti15", "electron_barrier_eV": 2.6, "hole_barrier_eV": 3.19, "interface_energy_J_per_m2": 3.45, "rough_electron_barriers_at_the_semiconductors_upper_and_lower_faces_from_the_field_in_its_middle_eV": [2.68, 2.52], "k_mesh": [6, 4, 1], "largest_force_eV_per_angstrom": 0.232, "relaxation_settled": true, "thickest_mixed_layer_angstrom": 0.0, "contact_atoms": 52, "contact_atoms_over_3.6_angstrom_from_the_semiconductors": 37, "structure_from_the_learned_potential": {"lattice_angstrom": [[2.555, 3.613, 0.0], [-7.665, 7.227, 0.0], [1.14, -2.06, 35.506]], "species": ["Cu", "Cu", "Cu", "Al", "Al", "Al", "Cu", "Cu", "Cu", "Ti", "Ti", "Ti", "Al", "N", "N", "N", "N", "N", "B", "B", "B", "B", "B", "N", "B", "N", "B", "N", "B", "N", "B", "B", "N", "N", "N", "B", "N", "B", "N", "B", "N", "B", "B", "N", "B", "B", "N", "B", "N", "N", "B", "N", "B", "N", "N", "N", "N", "N", "B", "B", "B", "B", "B", "N", "N", "N", "N", "N", "B", "B", "B", "B", "B", "N", "N", "N", "N", "N", "B", "B", "B", "B", "B", "N", "N", "N", "N", "N", "B", "B", "B", "B", "B", "N", "N", "N", "N", "N", "B", "B", "B", "B", "B", "N", "N", "N", "N", "N", "B", "B", "B", "B", "B", "N", "B", "B", "N", "B", "N", "N", "N", "B", "B", "N", "B", "N", "N", "N", "B", "B", "N", "B", "B", "B", "B", "B", "B", "B", "N", "N", "N", "N", "N", "B", "B", "B", "B", "N", "N", "N", "N", "B", "N", "B", "B", "B", "B", "N", "B", "N", "N", "N", "N", "Ti", "Ti", "Ti", "Cu", "Cu", "Cu", "Al", "Al", "Al", "Cu", "Cu", "Cu", "Ti", "Ti", "Ti", "Cu", "Cu", "Cu", "Al", "Al", "Al", "Cu", "Cu", "Cu", "Ti", "Ti", "Ti", "Cu", "Cu", "Cu", "Al", "Al", "Al", "Cu", "Cu", "Cu", "Ti", "Ti", "Ti"], "cartesian_positions_angstrom": [[-3.587, 8.165, -12.978], [-0.028, 1.031, -12.846], [-1.767, 4.639, -12.858], [-2.02, 2.252, -12.134], [-3.913, 5.716, -12.095], [-5.497, 9.494, -11.932], [-1.77, 6.66, -11.242], [-5.739, 7.03, -11.215], [0.05, 3.461, -11.164], [-3.54, 8.21, -10.394], [0.008, 1.009, -10.158], [-2.531, 4.4, -10.162], [-0.041, 5.446, -9.668], [-3.832, 8.07, -8.343], [-6.436, 8.091, -8.295], [-3.793, 4.486, -8.288], [1.252, 4.476, -8.274], [-1.249, 4.48, -8.253], [-5.145, 7.354, -8.221], [-2.514, 7.346, -8.181], [-2.548, 3.614, -8.162], [-0.014, 0.065, -8.134], [-0.002, 3.664, -8.129], [-5.118, 6.302, -7.097], [-3.819, 5.417, -7.06], [-2.539, 6.307, -7.062], [-3.829, 9.023, -7.052], [-5.123, 9.877, -7.034], [1.264, 1.776, -7.022], [-0.003, 2.663, -7.029], [-1.274, 5.41, -6.989], [-1.277, 1.792, -6.972], [-2.544, 2.668, -6.962], [-3.827, 8.12, -5.774], [-3.824, 4.517, -5.753], [-5.108, 7.221, -5.748], [-6.391, 8.106, -5.748], [-2.542, 7.229, -5.731], [-1.285, 4.499, -5.727], [-7.662, 7.201, -5.712], [1.28, 4.487, -5.729], [-2.558, 3.606, -5.701], [-0.007, 3.607, -5.702], [-5.108, 6.319, -4.49], [-3.83, 5.417, -4.462], [1.283, 1.799, -4.456], [-2.556, 6.322, -4.475], [-3.83, 9.027, -4.464], [-0.0, 2.697, -4.468], [-5.107, 9.926, -4.468], [-1.278, 5.422, -4.452], [-2.555, 2.705, -4.457], [-1.279, 1.802, -4.443], [-3.832, 8.13, -3.194], [-1.278, 4.517, -3.194], [-3.832, 4.517, -3.194], [-6.387, 8.13, -3.194], [1.278, 4.517, -3.194], [-5.11, 7.227, -3.194], [-2.555, 3.613, -3.194], [-2.555, 7.227, -3.194], [-7.665, 7.227, -3.194], [0.0, 3.613, -3.194], [-5.11, 6.323, -1.916], [-2.555, 2.71, -1.916], [-2.555, 6.323, -1.916], [-5.11, 9.936, -1.916], [0.0, 2.71, -1.916], [-3.832, 9.033, -1.916], [-1.278, 5.42, -1.916], [-3.832, 5.42, -1.916], [-6.387, 9.033, -1.916], [-1.278, 1.807, -1.916], [-3.832, 8.13, -0.639], [-1.278, 4.517, -0.639], [-3.832, 4.517, -0.639], [-6.387, 8.13, -0.639], [1.278, 4.517, -0.639], [-5.11, 7.227, -0.639], [-2.555, 3.613, -0.639], [-2.555, 7.227, -0.639], [-7.665, 7.227, -0.639], [0.0, 3.613, -0.639], [-5.11, 6.323, 0.639], [-2.555, 2.71, 0.639], [-2.555, 6.323, 0.639], [-5.11, 9.936, 0.639], [0.0, 2.71, 0.639], [-3.832, 9.033, 0.639], [-1.278, 5.42, 0.639], [-3.832, 5.42, 0.639], [-6.387, 9.033, 0.639], [-1.278, 1.807, 0.639], [-3.832, 8.13, 1.916], [-1.278, 4.517, 1.916], [-3.832, 4.517, 1.916], [-6.387, 8.13, 1.916], [1.278, 4.517, 1.916], [-5.11, 7.227, 1.916], [-2.555, 3.613, 1.916], [-2.555, 7.227, 1.916], [-7.665, 7.227, 1.916], [0.0, 3.613, 1.916], [-5.11, 6.323, 3.194], [-2.555, 2.71, 3.194], [-2.555, 6.323, 3.194], [-5.11, 9.936, 3.194], [0.0, 2.71, 3.194], [-3.832, 9.033, 3.194], [-1.278, 5.42, 3.194], [-3.832, 5.42, 3.194], [-6.387, 9.033, 3.194], [-1.278, 1.807, 3.194], [1.277, 4.517, 4.471], [-2.555, 7.222, 4.46], [-5.11, 7.222, 4.455], [-6.389, 8.126, 4.471], [0.004, 3.609, 4.459], [-1.274, 4.513, 4.471], [-3.834, 8.125, 4.468], [-3.834, 4.513, 4.471], [-0.002, -0.002, 4.454], [-2.553, 3.612, 4.457], [-5.115, 6.307, 5.739], [-1.279, 1.806, 5.733], [-0.002, 2.703, 5.743], [-2.566, 6.316, 5.753], [-5.117, 9.931, 5.742], [-3.836, 5.408, 5.737], [1.274, 1.803, 5.732], [-2.558, 2.708, 5.749], [-3.842, 9.025, 5.73], [-1.282, 5.416, 5.741], [-5.117, 7.214, 6.986], [0.003, 3.607, 6.992], [-2.556, 7.222, 7.006], [-0.004, 0.003, 6.995], [-2.56, 3.613, 7.015], [1.273, 4.51, 7.014], [-6.387, 8.12, 7.013], [-3.839, 4.506, 7.022], [-3.839, 8.115, 7.021], [-1.277, 4.507, 7.031], [-3.839, 5.406, 8.283], [-1.284, 1.796, 8.284], [-6.386, 9.022, 8.284], [-3.853, 9.019, 8.291], [-5.123, 6.27, 8.302], [-0.001, 2.66, 8.3], [-2.546, 2.699, 8.328], [-5.113, 9.918, 8.312], [-1.264, 5.418, 8.319], [-2.566, 6.296, 8.342], [-5.125, 7.289, 9.403], [0.0, 3.674, 9.403], [-2.583, 7.341, 9.45], [-0.012, 0.105, 9.481], [-3.842, 4.481, 9.538], [-2.529, 3.691, 9.537], [-6.382, 8.079, 9.536], [1.255, 4.474, 9.539], [-3.877, 8.082, 9.57], [-1.233, 4.476, 9.569], [-5.314, 8.741, 11.247], [0.136, 5.11, 11.236], [-3.965, 4.98, 11.505], [0.066, 2.712, 12.24], [-1.859, 6.234, 12.288], [-5.802, 6.439, 12.304], [2.25, 3.876, 12.969], [-2.041, 3.809, 13.07], [-3.68, 7.549, 13.167], [-5.769, 8.699, 13.873], [0.228, 5.02, 13.889], [-3.976, 5.12, 14.076], [-6.101, 6.281, 14.821], [-1.783, 6.27, 14.825], [-0.151, 2.621, 14.789], [2.035, 3.821, 15.635], [-3.874, 7.446, 15.721], [-2.173, 3.857, 15.699], [-5.924, 8.648, 16.521], [-4.213, 5.041, 16.584], [0.051, 5.04, 16.533], [-6.234, 6.239, 17.409], [-1.983, 6.234, 17.409], [-0.272, 2.63, 17.396], [-4.052, 7.437, 18.295], [-2.336, 3.806, 18.277], [1.921, 3.811, 18.249], [-6.13, 8.615, 19.136], [-4.402, 5.003, 19.149], [-0.141, 4.996, 19.137], [-6.434, 6.195, 20.013], [-2.174, 6.198, 19.984], [-0.465, 2.603, 20.009], [-4.217, 7.364, 20.907], [-2.5, 3.792, 20.849], [1.786, 3.814, 20.818], [-4.595, 4.937, 21.724], [-0.296, 4.973, 21.727], [-6.229, 8.624, 21.732]]}, "structure_relaxed_in_r2scan": {"lattice_angstrom": [[2.555, 3.613, 0.0], [-7.665, 7.227, 0.0], [1.176, -2.093, 35.494]], "species": ["Cu", "Cu", "Cu", "Al", "Al", "Al", "Cu", "Cu", "Cu", "Ti", "Ti", "Ti", "Al", "N", "N", "N", "N", "N", "B", "B", "B", "B", "B", "N", "B", "N", "B", "N", "B", "N", "B", "B", "N", "N", "N", "B", "N", "B", "N", "B", "N", "B", "B", "N", "B", "B", "N", "B", "N", "N", "B", "N", "B", "N", "N", "N", "N", "N", "B", "B", "B", "B", "B", "N", "N", "N", "N", "N", "B", "B", "B", "B", "B", "N", "N", "N", "N", "N", "B", "B", "B", "B", "B", "N", "N", "N", "N", "N", "B", "B", "B", "B", "B", "N", "N", "N", "N", "N", "B", "B", "B", "B", "B", "N", "N", "N", "N", "N", "B", "B", "B", "B", "B", "N", "B", "B", "N", "B", "N", "N", "N", "B", "B", "N", "B", "N", "N", "N", "B", "B", "N", "B", "B", "B", "B", "B", "B", "B", "N", "N", "N", "N", "N", "B", "B", "B", "B", "N", "N", "N", "N", "B", "N", "B", "B", "B", "B", "N", "B", "N", "N", "N", "N", "Ti", "Ti", "Ti", "Cu", "Cu", "Cu", "Al", "Al", "Al", "Cu", "Cu", "Cu", "Ti", "Ti", "Ti", "Cu", "Cu", "Cu", "Al", "Al", "Al", "Cu", "Cu", "Cu", "Ti", "Ti", "Ti", "Cu", "Cu", "Cu", "Al", "Al", "Al", "Cu", "Cu", "Cu", "Ti", "Ti", "Ti"], "cartesian_positions_angstrom": [[-3.663, 8.154, -12.939], [-0.092, 1.08, -12.841], [-1.837, 4.636, -12.788], [-2.136, 2.224, -12.075], [-3.99, 5.714, -12.064], [-5.569, 9.558, -11.925], [-1.859, 6.764, -11.171], [-5.765, 7.08, -11.184], [-0.071, 3.469, -11.024], [-3.69, 8.306, -10.336], [0.076, 1.086, -10.108], [-2.536, 4.48, -10.143], [-0.004, 5.51, -9.56], [-3.83, 8.086, -8.32], [-6.432, 8.121, -8.254], [-3.789, 4.501, -8.266], [1.256, 4.505, -8.269], [-1.254, 4.519, -8.249], [-5.156, 7.363, -8.237], [-2.508, 7.348, -8.214], [-2.546, 3.643, -8.176], [-0.006, 0.055, -8.192], [-0.007, 3.626, -8.25], [-5.116, 6.32, -7.089], [-3.818, 5.441, -7.072], [-2.543, 6.331, -7.059], [-3.836, 9.046, -7.065], [-5.122, 9.912, -7.04], [1.262, 1.808, -7.039], [-0.007, 2.695, -7.032], [-1.274, 5.436, -7.011], [-1.276, 1.805, -7.004], [-2.542, 2.699, -6.969], [-3.829, 8.134, -5.767], [-3.831, 4.53, -5.745], [-5.109, 7.232, -5.764], [-6.388, 8.122, -5.744], [-2.549, 7.242, -5.751], [-1.277, 4.525, -5.736], [-7.663, 7.219, -5.737], [1.28, 4.507, -5.738], [-2.553, 3.626, -5.718], [-0.003, 3.618, -5.741], [-5.11, 6.326, -4.485], [-3.834, 5.424, -4.475], [1.277, 1.799, -4.471], [-2.555, 6.327, -4.476], [-3.831, 9.031, -4.478], [0.002, 2.708, -4.473], [-5.11, 9.928, -4.47], [-1.277, 5.423, -4.464], [-2.552, 2.708, -4.458], [-1.273, 1.803, -4.464], [-3.832, 8.13, -3.194], [-1.278, 4.517, -3.194], [-3.832, 4.517, -3.194], [-6.387, 8.13, -3.194], [1.278, 4.517, -3.194], [-5.11, 7.227, -3.194], [-2.555, 3.613, -3.194], [-2.555, 7.227, -3.194], [-7.665, 7.227, -3.194], [0.0, 3.613, -3.194], [-5.11, 6.323, -1.916], [-2.555, 2.71, -1.916], [-2.555, 6.323, -1.916], [-5.11, 9.936, -1.916], [0.0, 2.71, -1.916], [-3.832, 9.033, -1.916], [-1.278, 5.42, -1.916], [-3.832, 5.42, -1.916], [-6.387, 9.033, -1.916], [-1.278, 1.807, -1.916], [-3.832, 8.13, -0.639], [-1.278, 4.517, -0.639], [-3.832, 4.517, -0.639], [-6.387, 8.13, -0.639], [1.278, 4.517, -0.639], [-5.11, 7.227, -0.639], [-2.555, 3.613, -0.639], [-2.555, 7.227, -0.639], [-7.665, 7.227, -0.639], [0.0, 3.613, -0.639], [-5.11, 6.323, 0.639], [-2.555, 2.71, 0.639], [-2.555, 6.323, 0.639], [-5.11, 9.936, 0.639], [0.0, 2.71, 0.639], [-3.832, 9.033, 0.639], [-1.278, 5.42, 0.639], [-3.832, 5.42, 0.639], [-6.387, 9.033, 0.639], [-1.278, 1.807, 0.639], [-3.832, 8.13, 1.916], [-1.278, 4.517, 1.916], [-3.832, 4.517, 1.916], [-6.387, 8.13, 1.916], [1.278, 4.517, 1.916], [-5.11, 7.227, 1.916], [-2.555, 3.613, 1.916], [-2.555, 7.227, 1.916], [-7.665, 7.227, 1.916], [0.0, 3.613, 1.916], [-5.11, 6.323, 3.194], [-2.555, 2.71, 3.194], [-2.555, 6.323, 3.194], [-5.11, 9.936, 3.194], [0.0, 2.71, 3.194], [-3.832, 9.033, 3.194], [-1.278, 5.42, 3.194], [-3.832, 5.42, 3.194], [-6.387, 9.033, 3.194], [-1.278, 1.807, 3.194], [1.279, 4.523, 4.47], [-2.551, 7.23, 4.469], [-5.108, 7.229, 4.466], [-6.387, 8.132, 4.468], [0.002, 3.62, 4.465], [-1.276, 4.52, 4.47], [-3.83, 8.132, 4.473], [-3.829, 4.52, 4.471], [-0.001, 0.005, 4.465], [-2.553, 3.614, 4.472], [-5.114, 6.323, 5.742], [-1.28, 1.817, 5.745], [0.001, 2.716, 5.74], [-2.554, 6.328, 5.749], [-5.111, 9.938, 5.742], [-3.831, 5.423, 5.748], [1.275, 1.812, 5.742], [-2.56, 2.711, 5.746], [-3.835, 9.031, 5.753], [-1.279, 5.419, 5.757], [-5.118, 7.219, 7.013], [-0.002, 3.623, 7.011], [-2.55, 7.232, 7.025], [-0.004, 0.014, 7.004], [-2.553, 3.617, 7.034], [1.276, 4.522, 7.013], [-6.388, 8.132, 7.009], [-3.828, 4.521, 7.016], [-3.844, 8.119, 7.026], [-1.277, 4.518, 7.026], [-3.826, 5.425, 8.309], [-1.292, 1.83, 8.3], [-6.382, 9.046, 8.299], [-3.848, 9.026, 8.328], [-5.12, 6.282, 8.307], [0.007, 2.683, 8.301], [-2.549, 2.718, 8.319], [-5.112, 9.943, 8.327], [-1.256, 5.429, 8.343], [-2.554, 6.321, 8.339], [-5.115, 7.273, 9.436], [-0.004, 3.677, 9.442], [-2.579, 7.357, 9.472], [-0.001, 0.178, 9.422], [-3.84, 4.506, 9.524], [-2.526, 3.678, 9.598], [-6.376, 8.103, 9.524], [1.266, 4.494, 9.527], [-3.888, 8.087, 9.566], [-1.221, 4.497, 9.557], [-5.438, 8.644, 11.315], [0.21, 5.189, 11.228], [-3.84, 4.888, 11.476], [0.132, 2.75, 12.2], [-1.8, 6.193, 12.33], [-5.755, 6.342, 12.225], [2.335, 3.89, 12.908], [-1.966, 3.786, 13.101], [-3.641, 7.543, 13.131], [-5.724, 8.722, 13.912], [0.269, 4.966, 13.883], [-3.917, 5.13, 14.05], [-6.056, 6.282, 14.819], [-1.753, 6.284, 14.855], [-0.143, 2.59, 14.826], [2.052, 3.777, 15.6], [-3.859, 7.454, 15.708], [-2.136, 3.875, 15.712], [-5.918, 8.628, 16.538], [-4.198, 5.034, 16.58], [0.082, 5.033, 16.535], [-6.224, 6.212, 17.41], [-1.978, 6.21, 17.426], [-0.264, 2.632, 17.433], [-4.052, 7.419, 18.3], [-2.341, 3.785, 18.295], [1.934, 3.797, 18.258], [-6.126, 8.602, 19.159], [-4.407, 4.99, 19.158], [-0.139, 4.969, 19.138], [-6.446, 6.174, 20.02], [-2.183, 6.174, 20.001], [-0.482, 2.571, 20.045], [-4.245, 7.334, 20.91], [-2.529, 3.766, 20.875], [1.771, 3.787, 20.848], [-4.629, 4.914, 21.737], [-0.327, 4.937, 21.731], [-6.253, 8.605, 21.755]]}}], "notes_on_the_results": {"notes": ["the search could add or remove atoms at the chemical potentials given, as if from a reservoir, and the interface energy includes what that gained; had the two crystals been their only source, with pure elements left over, the same cells would give 3.44 J/m², or less if those elements reacted in turn"]}, "run_times": ["structure search with the learned potential PET-MAD, 3 runs (124 to 234 atoms): 767 to 1,409 s each on 16 vCPUs (AMD EPYC).", "r²SCAN relaxation in our DFT code, 3 runs (124 to 234 atoms): 423 to 1,268 s each on 16 vCPUs (Intel Xeon).", "r²SCAN single point in our DFT code (234 atoms): 906 s on 16 vCPUs (Intel Xeon).", "r²SCAN single point in our DFT code, 2 runs (124 to 202 atoms): 86 to 243 s each on 16 vCPUs (Intel Xeon)."]}